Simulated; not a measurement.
{"material": "amorphous Nb₇₉Ti₂₁ oxide", "family": "optical oxide films and glasses", "design": {"base": "Nb", "second": "Ti", "second_percent": 21, "third": null, "third_percent": 0, "fourth": null, "fourth_percent": 0}, "nominal_atomic_percent": {"Nb": 23.27, "O": 70.54, "Ti": 6.19}, "method": "One cell of this glass, which learned potentials quenched from the melt and DFT then relaxed. One cell's values scatter about the glass's. Springs kept the hot anions from pairing. So fast a quench leaves more disorder than a real glass has, and the composition may really crystallise or unmix. VASP then calculated the cells in r²SCAN+rVV10 at one k-point, without spin. A cell counts as relaxed if no force is over 0.15 eV/Å. A learned potential proposes how the ions follow a strain or a field, and directions in which it slides are pinned. That can leave one cell's modulus a fifth too high. The moduli are Voigt's averages, an upper bound. Neighbours are counted within 1.32 times the cation's usual distance to its three nearest anions, and their means are over the cations. The mean bond length averages each kind of bond's median. The formation energy is from the elements' crystals and molecules, whose runs had their own cutoff and k-meshes, with no correction. The electrons' responses are plain r²SCAN's. The spectrum is of independent electrons on a finer mesh, with the empty bands raised by HSE06's shift. Tauc's line is fitted where α is 30,000 to 200,000 per cm, and no gap is given where it ends well below the cells' lowest transitions. The index is at 633 nm, from ε∞ in a finite field, with that spectrum's dispersion.", "check_against_measurements": {"summary": "Against measurements on dense films and bulk glasses of oxides and oxynitrides, this method's mean error, and its root-mean-square error in a change, were: density 1% low and 5% (45 cases); Young's modulus 18% low and 21% (29 cases); index 1% high and 3% (34 cases); dielectric constant κ 3% low and 37% (76 cases); Tauc gap 13% low and 23% (31 cases, and 1 with no value). Over amorphous materials of all sorts, they were 1% high and 2% for 50 bond lengths, and 1% high and 13% for 53 coordination numbers. No formation energy or thermal conductivity was compared.", "properties": {"density": {"bar": "met", "least_change_taken_as_resolved": "12%"}, "Young's modulus": {"bar": "missed, with an error in a change of 21% (23% among films), against a bar of 11% and 64% for predicting no change", "least_change_taken_as_resolved": "26%"}, "refractive index": {"bar": "missed, with an error in a change of 4.1% among films, against a bar of 3.5% and 19% for predicting no change", "least_change_taken_as_resolved": "7%"}, "dielectric constant κ": {"bar": "missed, with an error in a change of 37% (45% among films), against a bar of 15% and 90% for predicting no change", "least_change_taken_as_resolved": "57%"}, "Tauc gap": {"bar": "missed, with an error in a change of 23%, against a bar of 9% and 39% for predicting no change", "least_change_taken_as_resolved": "26%"}, "mean bond length": {"bar": "missed, with an error in a change of 2.7% among films, against a bar of 2% and 22% for predicting no change", "least_change_taken_as_resolved": "4%"}, "mean coordination number": {"bar": "missed, with an error in a change of 13% (15% among films), against a bar of 10% and 69% for predicting no change", "least_change_taken_as_resolved": "17%"}}}, "atoms_in_the_cell": {"Nb": 24, "O": 72, "Ti": 6}, "density_g_per_cm3": 4.024, "youngs_modulus_gpa": 53.984, "mean_coordination": 5.567, "mean_bond_length_angstrom": 1.948, "formation_energy_ev_per_atom": -2.903, "static_dielectric_constant": 24.257, "refractive_index": 2.155, "tauc_gap_ev": 4.217, "bulk_modulus_gpa": 41.24, "shear_modulus_gpa": 21.057, "electronic_dielectric_constant": 4.393, "hse06_gap_between_levels_at_gamma_ev": 4.281, "failures": [], "structure_from_the_learned_potential": {"cubic_cell_side_angstrom": 11.486, "positions_angstrom": {"Nb": [[2.925, 6.073, 9.444], [8.475, 1.083, 1.85], [9.207, 0.871, 7.435], [4.98, 3.891, 4.418], [7.939, 9.304, 0.687], [0.469, 1.129, 2.97], [5.2, 10.695, 0.353], [5.837, 2.604, 7.28], [2.168, 8.687, 0.69], [0.958, 1.465, 8.836], [8.863, 4.592, 8.302], [0.234, 6.258, 0.149], [7.621, 2.283, 10.094], [5.505, 1.051, 3.139], [3.122, 10.476, 3.696], [7.686, 6.556, 2.96], [8.175, 5.847, 11.201], [8.661, 3.638, 3.664], [1.491, 2.831, 0.75], [2.762, 1.405, 5.776], [1.599, 6.066, 6.598], [6.367, 6.864, 8.205], [4.556, 7.344, 4.894], [11.007, 9.835, 10.133]], "O": [[8.625, 10.731, 1.832], [1.056, 2.683, 10.191], [8.592, 1.405, 11.445], [6.6, 1.035, 9.038], [2.562, 7.189, 11.065], [7.639, 1.913, 6.699], [1.748, 7.333, 8.247], [3.674, 4.645, 10.428], [6.846, 10.335, 10.756], [8.741, 10.964, 8.517], [4.603, 0.813, 10.82], [4.515, 2.582, 8.927], [6.299, 7.298, 3.943], [4.224, 9.155, 4.577], [3.853, 9.57, 11.405], [10.025, 3.061, 4.805], [7.052, 8.534, 8.444], [4.528, 6.865, 8.922], [0.57, 1.18, 0.995], [6.472, 0.8, 1.466], [6.667, 10.873, 6.817], [3.362, 3.073, 5.064], [2.862, 8.991, 2.389], [4.347, 5.582, 4.003], [6.322, 11.081, 4.05], [9.94, 5.852, 0.524], [3.289, 2.585, 0.615], [5.352, 7.173, 6.497], [11.0, 1.473, 7.29], [7.183, 5.692, 1.323], [6.214, 9.361, 1.418], [10.922, 8.995, 8.44], [11.269, 0.171, 9.525], [2.498, 10.998, 5.496], [0.883, 1.647, 4.895], [2.631, 5.041, 7.814], [11.208, 7.871, 10.566], [9.016, 3.164, 1.948], [1.321, 2.828, 2.654], [6.937, 3.597, 8.486], [10.223, 4.053, 7.207], [6.231, 3.142, 11.133], [6.931, 4.42, 4.051], [9.006, 0.131, 5.693], [9.069, 2.365, 8.785], [10.142, 0.963, 2.933], [8.597, 4.134, 10.347], [1.33, 10.95, 3.115], [3.665, 0.88, 3.951], [6.822, 5.994, 9.83], [9.488, 10.012, 11.064], [9.142, 5.544, 3.589], [1.071, 9.951, 11.355], [1.738, 2.294, 7.206], [2.674, 7.022, 5.408], [4.277, 1.155, 7.048], [2.439, 0.36, 9.013], [7.647, 1.757, 3.531], [1.017, 4.657, 0.795], [9.659, 6.087, 9.107], [7.696, 5.792, 7.299], [5.791, 1.913, 5.144], [0.778, 5.722, 9.845], [4.986, 10.429, 8.818], [4.341, 11.161, 2.123], [5.375, 4.135, 6.423], [5.075, 2.927, 2.815], [0.941, 4.489, 5.669], [0.814, 7.511, 1.448], [8.45, 8.032, 2.237], [8.194, 7.741, 11.129], [11.306, 6.607, 6.9]], "Ti": [[6.836, 10.417, 8.577], [4.493, 3.011, 10.723], [7.194, 0.43, 5.415], [4.267, 0.554, 8.967], [11.447, 3.043, 6.006], [11.325, 7.183, 8.678]]}}, "structure_relaxed_by_dft": {"cubic_cell_side_angstrom": 11.483, "positions_angstrom": {"Nb": [[2.896, 6.024, 9.437], [8.444, 1.088, 1.847], [9.197, 0.846, 7.462], [5.011, 3.914, 4.441], [7.935, 9.301, 0.701], [0.445, 1.127, 2.958], [5.197, 10.719, 0.337], [5.854, 2.598, 7.269], [2.171, 8.696, 0.658], [0.93, 1.478, 8.827], [8.862, 4.579, 8.312], [0.253, 6.26, 0.138], [7.62, 2.29, 10.093], [5.47, 1.071, 3.143], [3.115, 10.481, 3.678], [7.712, 6.545, 2.966], [8.195, 5.851, 11.186], [8.672, 3.623, 3.669], [1.506, 2.841, 0.759], [2.748, 1.434, 5.763], [1.596, 6.074, 6.579], [6.356, 6.837, 8.193], [4.57, 7.363, 4.877], [10.975, 9.823, 10.109]], "O": [[8.576, 10.726, 1.863], [1.046, 2.659, 10.227], [8.582, 1.389, 11.438], [6.613, 1.046, 9.019], [2.548, 7.185, 11.03], [7.667, 1.927, 6.688], [1.739, 7.334, 8.221], [3.607, 4.593, 10.432], [6.847, 10.359, 10.747], [8.756, 10.923, 8.559], [4.566, 0.849, 10.818], [4.55, 2.596, 8.946], [6.286, 7.285, 3.905], [4.232, 9.173, 4.554], [3.848, 9.591, 11.385], [10.043, 3.027, 4.793], [7.029, 8.519, 8.451], [4.528, 6.777, 8.898], [0.653, 1.129, 1.023], [6.441, 0.799, 1.461], [6.686, 10.901, 6.848], [3.393, 3.101, 5.088], [2.847, 9.01, 2.369], [4.348, 5.585, 4.024], [6.288, 11.099, 4.056], [9.957, 5.831, 0.511], [3.304, 2.583, 0.702], [5.37, 7.186, 6.48], [10.992, 1.425, 7.262], [7.211, 5.693, 1.333], [6.198, 9.37, 1.403], [10.891, 8.978, 8.415], [11.262, 0.153, 9.491], [2.548, 11.021, 5.512], [0.921, 1.655, 4.891], [2.612, 5.019, 7.785], [11.211, 7.866, 10.546], [8.993, 3.159, 1.936], [1.189, 2.882, 2.648], [6.965, 3.593, 8.493], [10.241, 4.028, 7.227], [6.23, 3.149, 11.136], [6.952, 4.434, 4.076], [9.007, 0.115, 5.707], [9.101, 2.336, 8.807], [10.117, 0.955, 2.913], [8.604, 4.111, 10.348], [1.314, 10.947, 3.17], [3.625, 0.92, 3.923], [6.834, 5.972, 9.823], [9.488, 10.008, 11.097], [9.169, 5.519, 3.583], [1.052, 9.94, 11.323], [1.704, 2.338, 7.208], [2.679, 7.043, 5.408], [4.284, 1.195, 7.056], [2.422, 0.383, 8.965], [7.644, 1.764, 3.536], [1.073, 4.683, 0.777], [9.634, 6.073, 9.154], [7.702, 5.77, 7.294], [5.794, 1.914, 5.157], [0.772, 5.699, 9.811], [4.988, 10.453, 8.848], [4.322, 11.164, 2.114], [5.426, 4.159, 6.442], [5.099, 2.945, 2.827], [0.947, 4.495, 5.647], [0.819, 7.524, 1.431], [8.457, 8.026, 2.226], [8.179, 7.743, 11.11], [11.276, 6.549, 6.909]], "Ti": [[6.846, 10.396, 8.608], [4.49, 2.986, 10.754], [7.205, 0.43, 5.418], [4.25, 0.576, 8.943], [11.454, 3.053, 6.013], [11.327, 7.173, 8.662]]}}, "run_times": ["melt and quench on the learned potential PET-MAD-S 1.6 (with VASP's single points, to correct its pressure), 6 runs (98 to 102 atoms): 8,250 to 10,316 s each on 4 vCPUs (AMD EPYC, Intel Xeon).", "r²SCAN+rVV10 relaxation in VASP, 6 runs (98 to 102 atoms): 716 to 2,489 s each on 16 vCPUs (AMD EPYC, Intel Xeon).", "r²SCAN response to a field in VASP, 4 runs (98 to 102 atoms): 3,733 to 5,244 s each on 16 vCPUs (AMD EPYC).", "r²SCAN response to a field in VASP (again, by damped steps, as the Born charges had missed their sum rule), 2 runs (102 atoms): 3,082 to 5,556 s each on 16 vCPUs (AMD EPYC, Intel Xeon).", "r²SCAN+rVV10 force constants in VASP, 4 runs (98 to 102 atoms): 794 to 1,407 s each on 16 vCPUs (AMD EPYC).", "r²SCAN+rVV10 elastic constants in VASP, 6 runs (98 to 102 atoms): 1,064 to 1,826 s each on 16 vCPUs (AMD EPYC, Intel Xeon).", "HSE06 levels in VASP, 4 runs (98 to 102 atoms): 271 to 445 s each on 16 vCPUs (AMD EPYC, Intel Xeon).", "r²SCAN optical spectrum in VASP, 4 runs (98 to 102 atoms): 836 to 1,315 s each on 16 vCPUs (AMD EPYC)."]}